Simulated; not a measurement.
{"formula": "ThCoGeN", "space_group": "P4/nmm", "property": "band gap", "method": {"name": "HSE06, without phonons or spin–orbit coupling", "program": "dft", "known_error": "In our tests HSE06 left no gap in two magnets that are measured to have one of about 1 eV or more."}, "notes": ["The calculation keeps the crystal's symmetry, so it could miss a gap that needs orbitals or charges to order, or atoms to pair.", "The remaining notes are on the crystal's structure and ground state.", "r²SCAN can give a metal moments that are too large, or that the real one lacks, and can choose the wrong order."], "caution": "Some of these results are doubtful; see the notes after them.", "structure": {"origin_choice": 2, "cell": {"a": 4.089, "c": 8.328}, "sites": [["Th", "2c", 0.25, 0.25, 0.3623], ["Co", "2a", 0.75, 0.25, 0], ["Ge", "2c", 0.25, 0.25, 0.8631], ["N", "2b", 0.75, 0.25, 0.5]], "relaxed_in": "r²SCAN", "starting_structure": "a calculated one from the Alexandria database"}, "values": {"band_gap_eV": 0.0}, "ground_state": {"method": "r²SCAN", "program": "dft", "energy_above_hull_meV_per_atom": 0, "band_gap_eV": 0.0, "band_gap_with_spin_orbit_eV": 0.0, "magnetic_order": "antiferromagnetic"}, "notes_on_the_results": {"notes": ["HSE06's state is the lower of two that were found with the d or f orbitals filled differently, by 12 meV per atom.", "The remaining notes are on the crystal's structure and ground state.", "In its magnetic order, a distortion strains the crystal by up to 0.2%, which is averaged out in the structure that is given."]}, "run_times": {"this_property": ["HSE06 single point with band energies (16 atoms, 64 k-points, bands at 7 k-points, spin-polarised): 2.1 min on 16 vCPUs (Intel Xeon).", "HSE06 single point with band energies (16 atoms, 64 k-points, bands at 7 k-points, spin-polarised): 3.0 min on 32 vCPUs (Intel Xeon).", "PBEsol+U single point, 3 runs (16 atoms, 9 k-points, spin-polarised): 12 to 28 s each on 4 vCPUs (Intel Xeon), summing to 62 s.", "PBEsol+U search for the lowest filling of the orbitals (16 atoms, 9 k-points, spin-polarised, light settings): 2.2 min on 4 vCPUs (Intel Xeon).", "Together these used 2.4 vCPU-hours."]}}